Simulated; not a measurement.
{"formula": "BaFe2Se3", "space_group": "Pmc2_1", "property": "relaxed structure and ground state", "method": {"name": "PBE", "program": "dft", "in_general": "The crystal is relaxed with density functional theory in a plane-wave PAW code, using PBE, a GGA functional, with spin. DFT starts from a learned potential's guess (PET-MAD or PET-OMat) where that lies near the starting structure, and from the starting structure too where the guess goes far. A few collinear magnetic orders are tried wherever a moment survives, and the relaxation keeps the starting symmetry unless such an order lowers it. All this is at 0 K, for perfectly ordered crystals, without zero-point energy, spin–orbit coupling, a Hubbard U or long-range dispersion forces."}, "structure": {"cell": {"a": 5.348, "b": 9.193, "c": 12.285}, "sites": [["Ba", "2a", 0, 0.2209, 0], ["Ba", "2b", 0.5, 0.269, 0.3648], ["Fe", "4c", 0.2603, 0.1127, 0.6792], ["Fe", "4c", 0.261, 0.4003, 0.7019], ["Se", "2a", 0, 0.06, 0.273], ["Se", "2a", 0, 0.2741, 0.5737], ["Se", "2a", 0, 0.4859, 0.3358], ["Se", "2b", 0.5, 0.0046, 0.0386], ["Se", "2b", 0.5, 0.2368, 0.8246], ["Se", "2b", 0.5, 0.4213, 0.1016]], "relaxed_in": "PBE", "starting_structure": "a measured one from the Crystallography Open Database", "before_relaxation": {"space_group": "Pnma", "cell": {"a": 12, "b": 5.471, "c": 9.216}, "sites": [["Ba", "4c", 0.1841, 0.25, 0.0106], ["Fe", "8d", 0.0053, 0.0007, 0.3546], ["Se", "4c", 0.1273, 0.25, 0.5071], ["Se", "4c", 0.3569, 0.25, 0.7305], ["Se", "4c", 0.3981, 0.25, 0.3174]]}}, "values": {"volume_Å3_per_atom": 25.16, "density_g_per_cm3": 5.34, "formation_energy_eV_per_atom": -0.871, "band_gap_eV": 0.51, "least_direct_gap_eV": 0.51, "magnetic_order": "antiferromagnetic", "net_spin_moment_μB_per_formula_unit": 0.0, "largest_atomic_spin_moment_μB": 2.85}, "measured": ["Measured at 300 K, in space group Pnma: a = 12.000 Å, b = 5.471 Å and c = 9.216 Å (Caron et al., Physical Review B, 2011; COD 1504313). The relaxed volume is 0.2% smaller. The relaxed crystal is less symmetric than the measured one: its cell's shape differs by strains of up to 2.4%, and its atoms are displaced by up to 0.23 Å."], "notes_on_the_results": {"notes": ["Relaxed BaFe₂Se₃: space group Pmc2_1, 24 atoms in the primitive cell, 25.16 Å³ per atom, 5.34 g/cm³", "The crystal began in space group Pnma with 24 atoms in the primitive cell, and lost some of that symmetry.", "Neighbours: Ba1 has 9 Se at 3.37 to 3.80 Å. Ba2 has 9 Se at 3.30 to 4.07 Å and 2 Fe at 3.86 Å [3 more Se at 4.57 to 4.69 Å]. Fe1 and Fe2 have 4 Se at 2.40 to 2.48 Å and 3 Fe at 2.56 to 2.79 Å [FeSe₄ tetrahedron, angles 98 to 117°]. Se1 has 2 Fe at 2.41 Å (71° apart) and 4 Ba (2 at 3.48, 1 at 3.67 and 1 at 3.80 Å). Se2 has 4 Fe (2 at 2.40 and 2 at 2.41 Å) and 2 Ba at 3.71 Å. Se3 and Se4 have 2 Fe at 2.40 to 2.41 Å (64 to 71° apart) and 3 Ba at 3.30 to 3.37 Å. Se5 has 4 Fe at 2.48 Å and 2 Ba at 3.44 Å. Se6 has 2 Fe at 2.42 Å (64° apart) and 4 Ba (2 at 3.48, 1 at 3.52 and 1 at 4.07 Å).", "Formation energy: −0.871 eV per atom, from bcc Ba (space group Im-3m), ferromagnetic bcc Fe (space group Im-3m) and trigonal Se (space group P3_121).", "Magnetism: antiferromagnetic, with no net moment. Spins are parallel out to 2.66 Å, and opposed in all of the Fe1–Fe1 pairs at 2.78 Å and in all of the Fe2–Fe2 pairs at 2.79 Å. The moments within atomic spheres, whose radii are about 0.4 of each atom's shortest bond and so grow with it, are Fe2 ±2.84, Fe1 ±2.85, Se5 ±0.13, Se4 ±0.13, Se6 ±0.14 μB.", "This is the lowest state found from 37 collinear starts. On the structure relaxed from parallel spins, rougher runs with fewer k-points give the states these energies in meV per Fe, by the share of Fe–Fe pairs that are opposed: this order (none at 2.55 Å, half at 2.68 Å and half at 6.43 Å), −121; none at 2.55 Å, all at 2.68 Å and half at 6.43 Å, −80; none at 2.55 Å, all at 2.68 Å and none at 6.43 Å, −80; none at 2.55 Å, all at 2.68 Å and all at 6.43 Å, −76; all at 2.55 Å, none at 2.68 Å and all at 6.43 Å, −45; parallel, 0. With each relaxed and with the full k-points, this state lies 165 meV per Fe below parallel spins. The list leaves out further states, from −70 up. In the list, the states at −80, −76 and 0 are metals.", "Band gap (PBE): 0.51 eV, direct. That is in the zone of the magnetic cell, which is twice as large as the crystal's primitive cell and folds its bands."]}, "run_times": {"this_calculation": ["PBE single point, 2 runs (24 atoms): 28 s (24 k-points, spin-polarised) and 34 s (60 k-points, light settings) on 4 vCPUs.", "PBE single point, 45 runs (spin-polarised): from 12 s (24 atoms, 60 k-points, light settings) to 1.9 min (48 atoms, 32 k-points, light settings) on 16 vCPUs, summing to 31 min.", "PBE relaxation, 11 runs: from 25 s (24 atoms, 72 k-points, 6 steps) to 4.9 min (48 atoms, 40 k-points, spin-polarised, 12 steps) on 16 vCPUs, summing to 18 min.", "PBE single point with band energies, 2 runs (48 atoms, 36 k-points, spin-polarised): 2.0 min (bands at 11 k-points) and 3.7 min (bands at 40 k-points) on 16 vCPUs.", "Together these used 15 vCPU-hours."]}}